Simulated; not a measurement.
{"formula": "Cr(NH3)4(OH)Cl2·2H2O", "space_group": "P-1", "property": "orbital make-up of the electronic states", "method": {"name": "r²SCAN+U+rVV10 (U = 1 eV on Cr), with Löwdin's projections of the states", "program": "our DFT code", "known_error": "In our tests on eleven compounds of Cr to Ni, VASP's U, which acts on other orbitals than our DFT code's, gave the d states 1 to 9 points more of the valence edge, in one made the lowest empty state another band's, and moved the d states' centre up by up to 0.4 eV and the anion's p down by up to 0.6 in the five where those were compared, while another choice of orbitals often changes a share by 10 to 60% of itself."}, "notes": ["Our DFT code projects the states on free atoms' orbitals, made orthogonal by Löwdin's method, and our own script averages over energy, so counts and shares are approximate.", "A shell's centre is the mean energy of the middle 80% of its filled states, over all its element's atoms, and its marks are the means around their 10% and 90% points. Its count includes its share of the bonds, so a formally empty shell has one too.", "What a shell has below the lowest energy that is counted, as in the 2s bands of N, O and F, is left out, so its count can be short.", "Energies are from the valence-band top, and states are counted down to −12 eV. A shell may have gaps between its marks, so its centre is a mean and needn't be a level. Weight in a distant band can pull a mark far out, and the centre too.", "The U lowers the filled states of the shell that it acts on and raises the empty ones, so these figures depend on its size.", "The shares of the highest filled and the lowest empty state are means over any states that are degenerate with them. Those within 0.3 eV can differ, since a flatter band nearby can outweigh that state.", "The rest of the states lies in shells that aren't named, such as most elements' outer s, or in no orbital, as between the atoms. Most metals' empty p shells aren't projected on, so their neighbours' counts and shares take in part of that weight.", "The remaining notes are on the crystal's structure and ground state.", "In our tests on oxides, the gap in r²SCAN with a U missed measured ones by 0.5 eV on average, and was about as often too wide as too narrow.", "r²SCAN+U+rVV10 can choose the wrong magnetic order, or give one to a crystal that really has none."], "caution": "The crystal's structure or ground state is in some doubt; see the notes after the results.", "values": {"filled_shells": {"N 2p": {"electrons_per_atom": 4.3, "centre_eV": -5.37, "lower_mark_eV": -7.2, "upper_mark_eV": -2.4}, "H 1s": {"electrons_per_atom": 0.4, "centre_eV": -6.69, "lower_mark_eV": -7.5, "upper_mark_eV": -4.3}, "Cr 3d": {"electrons_per_atom": 4.1, "centre_eV": -1.63, "lower_mark_eV": -4.7, "upper_mark_eV": -0.2}, "O 2p": {"electrons_per_atom": 5.0, "centre_eV": -3.74, "lower_mark_eV": -7.5, "upper_mark_eV": -1.4}, "Cl 3p": {"electrons_per_atom": 5.7, "centre_eV": -1.16, "lower_mark_eV": -2.0, "upper_mark_eV": -0.8}}, "shares_within_0.3_eV_of_the_valence_band_top_percent": {"Cr 3d": 54, "O 2p": 30, "Cl 3p": 8, "N 2p": 4, "H 1s": 2, "the rest": 3}, "shares_within_0.3_eV_of_the_conduction_band_bottom_percent": {"Cr 3d": 64, "N 2p": 16, "O 2p": 5, "H 1s": 1, "the rest": 12}, "shares_of_the_highest_filled_state_percent": {"Cr 3d": 50, "O 2p": 30, "Cl 3p": 11, "N 2p": 5, "H 1s": 1, "the rest": 2}, "shares_of_the_lowest_empty_state_percent": {"Cr 3d": 67, "N 2p": 10, "O 2p": 7, "H 1s": 1, "the rest": 14}, "other_spins_edge_below_the_valence_band_top_eV": 0.72, "other_spins_edge_above_the_conduction_band_bottom_eV": 0.41, "top_and_bottom_have_opposite_spins": false}, "structure": {"cell": {"a": 6.538, "b": 7.72, "c": 10.106, "alpha": 91.86, "beta": 107.67, "gamma": 104.9}, "sites": [["N", "2i", 0.0573, 0.2692, 0.347], ["N", "2i", 0.0932, 0.29, 0.6806], ["N", "2i", 0.2179, -0.0006, 0.2453], ["N", "2i", 0.2789, 0.035, 0.8365], ["H", "2i", 0.0263, 0.6628, 0.3869], ["H", "2i", 0.0652, 0.681, 0.637], ["H", "2i", 0.0666, 0.3003, 0.251], ["H", "2i", 0.1029, 0.3333, 0.7796], ["H", "2i", 0.1726, 0.0456, 0.1504], ["H", "2i", 0.2068, 0.3379, 0.4187], ["H", "2i", 0.2544, 0.1, 0.9177], ["H", "2i", 0.2437, 0.3537, 0.6699], ["H", "2i", 0.2648, 0.5979, 0.9524], ["H", "2i", 0.2537, 0.8796, 0.2319], ["H", "2i", 0.2832, 0.9172, 0.5444], ["H", "2i", 0.3091, 0.9155, 0.8659], ["H", "2i", 0.311, 0.563, 0.1946], ["H", "2i", 0.3623, 0.0932, 0.3047], ["H", "2i", 0.4027, 0.6635, 0.3471], ["H", "2i", 0.4181, 0.1179, 0.8222], ["H", "2i", 0.4754, 0.6576, 0.9063], ["Cr", "2i", 0.0164, 0.0092, 0.6525], ["O", "2i", 0.2097, 0.0135, 0.5342], ["O", "2i", 0.3316, 0.6795, 0.8962], ["O", "2i", 0.3908, 0.6802, 0.2498], ["Cl", "2i", 0.1514, 0.3188, 0.0356], ["Cl", "2i", 0.3669, 0.6592, 0.5575]], "relaxed_in": "r²SCAN+U+rVV10 (U = 1 eV on Cr)", "starting_structure": "a calculated one from the Materials Project"}, "ground_state": {"method": "r²SCAN+U+rVV10", "program": "our DFT code", "energy_above_hull_meV_per_atom": 6, "magnetic_order": "ferromagnetic", "kind_of_order_is_decided_in_this_method": false}, "notes_on_the_results": {"notes": ["The remaining notes are on the crystal's structure and ground state.", "The magnetic order is undecided, since the lowest states are too close to rank with confidence."]}, "run_times": {"this_property": ["Our DFT code, r²SCAN+U+rVV10 single point with density of states (54 atoms, 60 k-points, 480-point k-mesh for the density of states, spin-polarised): 3.9 min on 16 vCPUs (AMD EPYC)."]}}